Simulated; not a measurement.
{"series": "Ions by the loss of CO from MCl2(CO)2, in the gas", "what_changes": "the central atom, M", "about": "These values are gathered from the members' own records, and the series may have further members that aren't given here. A pair of members is compared in the methods that have both. The methods disagree on it if two put it in opposite orders, each by more than any stated margin, and it's otherwise too close to tell if one is within that margin. Signs are counted likewise. A percentage is null where the mean size is within the margin. Agreement between methods doesn't show that they're right.", "quantities": [{"quantity": "the threshold at 0 K of dissociative ionisation, in eV", "methods_and_checks": ["A threshold is the least energy that an electron has to bring for the parts at rest, with no barrier or resonance calculated, and a negative one means that the step gives out energy. Single points in PySCF, in a triple-zeta basis with diffuse functions (quadruple zeta for CCSD(T)), on ωB97X-D3(BJ) structures, with a shared spin–orbit shift and, unless the value is vertical, zero-point energy. A member may never have been made. Each ion has the lowest form that any start reached. Other isomers weren't searched for, and may lie lower. The check that follows covers only the members that are marked as within it. On 16 measured thresholds of dissociative ionisation (of halomethanes, three hydrides and three carbonyls), ωB97M-V is off by a mean of 0.25 eV (2.1%), which passes the limit of 3% that was set beforehand, as do its trends."], "members": [{"member": "e⁻ + MoCl2(CO)2 → MoCl2(CO)⁺ + CO + 2 e⁻", "ωB97M-V": 9.73, "PBE0-D3(BJ)": 10.11, "r²SCAN-D4": 10.27, "B2GP-PLYP-D3(BJ)": 10.04, "CCSD(T)": 9.87}, {"member": "e⁻ + FeCl2(CO)2 → FeCl2(CO)⁺ + CO + 2 e⁻", "ωB97M-V": 10.15, "PBE0-D3(BJ)": 10.01, "r²SCAN-D4": 9.9, "B2GP-PLYP-D3(BJ)": 10.07, "CCSD(T)": 9.95}, {"member": "e⁻ + RuCl2(CO)2 → RuCl2(CO)⁺ + CO + 2 e⁻", "note": "The doublet of RuCl2(CO)⁺ lies too close to its quartet to be sure of its spin.", "ωB97M-V": 10.67, "PBE0-D3(BJ)": 10.86, "r²SCAN-D4": 10.96, "B2GP-PLYP-D3(BJ)": 11.03, "CCSD(T)": 10.84}, {"member": "e⁻ + PtCl2(CO)2 → PtCl2(CO)⁺ + CO + 2 e⁻", "ωB97M-V": 11.61, "PBE0-D3(BJ)": 11.62, "r²SCAN-D4": 11.55, "B2GP-PLYP-D3(BJ)": 11.68, "CCSD(T)": 11.65}], "agreement": {"margin": 0.05, "all methods": {"on_each_member's_sign": {"agree": 4, "disagree": 0}, "on_each_pair's_order": {"agree": 5, "disagree": 1}}, "PBE0-D3(BJ) against ωB97M-V": {"on_each_member's_sign": {"agree": 4, "disagree": 0}, "on_each_pair's_order": {"agree": 5, "disagree": 1}, "mean_difference": 0.11, "mean_absolute_difference_as_percent_of_the_mean_size": 1.7, "mean_absolute_difference_in_changes_between_members_as_percent_of_their_mean_size": 28.2}, "r²SCAN-D4 against ωB97M-V": {"on_each_member's_sign": {"agree": 4, "disagree": 0}, "on_each_pair's_order": {"agree": 5, "disagree": 1}, "mean_difference": 0.13, "mean_absolute_difference_as_percent_of_the_mean_size": 2.7, "mean_absolute_difference_in_changes_between_members_as_percent_of_their_mean_size": 44.2}, "B2GP-PLYP-D3(BJ) against ωB97M-V": {"on_each_member's_sign": {"agree": 4, "disagree": 0}, "on_each_pair's_order": {"agree": 5, "disagree": 0, "too_close_to_tell": 1}, "mean_difference": 0.165, "mean_absolute_difference_as_percent_of_the_mean_size": 1.9, "mean_absolute_difference_in_changes_between_members_as_percent_of_their_mean_size": 25.3}, "CCSD(T) against ωB97M-V": {"on_each_member's_sign": {"agree": 4, "disagree": 0}, "on_each_pair's_order": {"agree": 6, "disagree": 0}, "mean_difference": 0.0375, "mean_absolute_difference_as_percent_of_the_mean_size": 1.3, "mean_absolute_difference_in_changes_between_members_as_percent_of_their_mean_size": 19.6}}}, {"quantity": "the threshold at 0 K of dissociative attachment, with the electron on what remains, in eV", "methods_and_checks": ["A threshold is the least energy that an electron has to bring for the parts at rest, with no barrier or resonance calculated, and a negative one means that the step gives out energy. Single points in PySCF, in a triple-zeta basis with diffuse functions (quadruple zeta for CCSD(T)), on ωB97X-D3(BJ) structures, with a shared spin–orbit shift and, unless the value is vertical, zero-point energy. A member may never have been made. Each ion has the lowest form that any start reached. Other isomers weren't searched for, and may lie lower. Thresholds of attachment aren't checked against measurements."], "members": [{"member": "e⁻ + MoCl2(CO)2 → MoCl2(CO)⁻ + CO", "ωB97M-V": -0.84, "PBE0-D3(BJ)": -0.53, "r²SCAN-D4": -0.37, "B2GP-PLYP-D3(BJ)": -0.51, "CCSD(T)": -0.86}, {"member": "e⁻ + FeCl2(CO)2 → FeCl2(CO)⁻ + CO", "note": "In the reference determinant of CCSD(T), FeCl2(CO)⁻ is a mixture of spins (⟨S²⟩ is 4.19, against 3.75 for a pure quartet), which makes CCSD(T) and B2GP-PLYP-D3(BJ) less sure.", "ωB97M-V": -1.76, "PBE0-D3(BJ)": -1.84, "r²SCAN-D4": -2.01, "B2GP-PLYP-D3(BJ)": -1.45, "CCSD(T)": -1.81}, {"member": "e⁻ + RuCl2(CO)2 → RuCl2(CO)⁻ + CO", "ωB97M-V": -1.76, "PBE0-D3(BJ)": -1.38, "r²SCAN-D4": -1.22, "B2GP-PLYP-D3(BJ)": -1.54, "CCSD(T)": -1.7}, {"member": "e⁻ + PtCl2(CO)2 → PtCl2(CO)⁻ + CO", "ωB97M-V": -1.45, "PBE0-D3(BJ)": -1.22, "r²SCAN-D4": -1.19, "B2GP-PLYP-D3(BJ)": -1.3, "CCSD(T)": -1.41}], "agreement": {"margin": 0.05, "all methods": {"on_each_member's_sign": {"agree": 4, "disagree": 0}, "on_each_pair's_order": {"agree": 4, "disagree": 1, "too_close_to_tell": 1}}, "PBE0-D3(BJ) against ωB97M-V": {"on_each_member's_sign": {"agree": 4, "disagree": 0}, "on_each_pair's_order": {"agree": 5, "disagree": 0, "too_close_to_tell": 1}, "mean_difference": 0.21, "mean_absolute_difference_as_percent_of_the_mean_size": 17.2, "mean_absolute_difference_in_changes_between_members_as_percent_of_their_mean_size": 47.6}, "r²SCAN-D4 against ωB97M-V": {"on_each_member's_sign": {"agree": 4, "disagree": 0}, "on_each_pair's_order": {"agree": 4, "disagree": 0, "too_close_to_tell": 2}, "mean_difference": 0.255, "mean_absolute_difference_as_percent_of_the_mean_size": 26.2, "mean_absolute_difference_in_changes_between_members_as_percent_of_their_mean_size": 84.0}, "B2GP-PLYP-D3(BJ) against ωB97M-V": {"on_each_member's_sign": {"agree": 4, "disagree": 0}, "on_each_pair's_order": {"agree": 5, "disagree": 0, "too_close_to_tell": 1}, "mean_difference": 0.252, "mean_absolute_difference_as_percent_of_the_mean_size": 17.4, "mean_absolute_difference_in_changes_between_members_as_percent_of_their_mean_size": 20.5}, "CCSD(T) against ωB97M-V": {"on_each_member's_sign": {"agree": 4, "disagree": 0}, "on_each_pair's_order": {"agree": 5, "disagree": 0, "too_close_to_tell": 1}, "mean_difference": 0.0075, "mean_absolute_difference_as_percent_of_the_mean_size": 2.9, "mean_absolute_difference_in_changes_between_members_as_percent_of_their_mean_size": 12.7}}}]}